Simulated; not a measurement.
{"formula": "LaScMoO6", "space_group": "P312", "property": "band gap", "method": {"name": "HSE06, without phonons or spin–orbit coupling, but for the values that name the coupling", "program": "dft", "known_error": "In our tests on 25 oxides of early transition metals to which it gave 2 to 4 eV, HSE06 missed the measured gap, mostly an edge of absorption, by 0.4 eV on average, and was usually too wide."}, "values": {"band_gap_eV": 3.96, "gap_type": "direct", "valence_top_at": "Γ", "conduction_bottom_at": "Γ", "least_direct_gap_eV": 3.96, "band_gap_with_spin_orbit_eV": 3.96}, "structure": {"cell": {"a": 5.301, "c": 5.112}, "sites": [["La", "1a", 0, 0, 0], ["Sc", "1d", "1/3", "2/3", 0.5], ["Mo", "1f", "2/3", "1/3", 0.5], ["O", "6l", 0.3808, 0.0236, 0.7123]], "relaxed_in": "r²SCAN", "starting_structure": "a calculated one from the Alexandria database"}, "ground_state": {"method": "r²SCAN", "program": "dft", "energy_above_hull_meV_per_atom": 66, "band_gap_eV": 2.94, "magnetic_order": "none"}, "notes_on_the_results": {"notes": ["The valence bands are as high at M, to within 0.01 eV.", "Spin–orbit coupling doesn't change the gap in r²SCAN on this structure, and so is taken not to change HSE06's."]}, "run_times": {"this_property": ["HSE06 single point with band energies (9 atoms, 81 k-points, bands at 5 k-points): 24 s on 16 vCPUs (AMD EPYC).", "r²SCAN+SOC single point with band energies (9 atoms, 81 k-points, with a search for the band edges over many further k-points): 18 s on 16 vCPUs (AMD EPYC).", "Together these used 11 vCPU-minutes.", "Of these, the runs added for a study of the band edges with spin–orbit coupling (methods run: r²SCAN+SOC) used 4.8 vCPU-minutes.", "A calculation may also rest on runs that weren't added for it."]}}